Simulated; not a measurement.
{"material": "Ru(0001) on TaN(10−11) (ε-TaN structure)", "family": "metal films on conducting carbides and nitrides", "design": {"metal": "Ru(0001)", "substrate": "epsilon-TaN(10-11)"}, "interface": "Ru(0001) on TaN(10−11) (ε-TaN structure)", "metal_structure": "hcp", "model": "A clean film on a clean face, at 0 K. It is strained to a common cell with at least six of its atoms to a layer, and never to a smaller one or a multiple of that, even where the two lattices match, so it usually meets the face at many different sites. The work of adhesion is the work to part them, or twice the metal's surface energy if that is less. The contact angle follows from it by the Young–Dupré equation.", "method": "r²SCAN+rVV10 with PAW at 450 eV, in the DFT code. The learned potential PET-MAD searched for the face's reconstruction and the film's placing, and DFT relaxed the lowest that it found, with the ceramic's lower half held and the film's outer layers rigid. There is no dipole correction. Each material's crystal and surface energy, and an insulator's band edges, were calculated once beforehand, and aren't among this design's timed runs.", "check_against_measurements": {"summary": "The work of adhesion was compared with published wetting, mostly read at second hand (Samsonov 1980, Xiao 1996, Nicholas 1998, Frage 2002, and others). Nearly all is of liquid drops, whose works were divided by 0.78, the median ratio of the liquids' measured tensions to the calculated surface energies. Only six pairs on these crystals were scored, too few for a verdict. Changes between Ag, Cu, Co and Ni on TiN were 0.89 J/m² off, against 1.68 for predicting none. The one change of substrate was 2.7 J/m² off, against a single doubtful angle for Co on ZrN, so the least change is supported only for a change of metal. On TiN and TiC, Ag, Cu, Co and Sn came out 0.5 to 1.2 J/m² too high. Pairs that reacted in the laboratory or were disputed were left out, though some are allowed here, such as Co on TiC. The angle was not scored, and the height is unchecked. Those six are all on the rock salt structure. Two that were found later, Cu on Mo₂C and Ag on Ti₂SnC, were missed by 0.1 and 0.2 J/m². The second was calculated to wet fully, so its value is just twice silver's surface energy. The other structures are unchecked, as are films of Sb, Bi and compounds.", "properties": {"work of adhesion": {"bar": "missed, with an error in a change of 1.30 J/m² where at most 0.45 was allowed, on 4 independent changes where 8 were needed", "least_change_taken_as_resolved": "1.5 J/m²"}}}, "known_limit": "The work to part is the strained film's, while the metal's surface energy is the unstrained one. The contact angle, the cap on the work of adhesion and any interface energy therefore mix the two, and may be biased where the strain changes the film's area by over 5%, as it does in this cell. The size of that bias wasn't calculated.", "work_of_adhesion_J_per_m2": 3.86, "work_to_part_J_per_m2": 3.86, "work_to_part_before_sides_relax_J_per_m2": 4.42, "work_to_part_by_PET_MAD_J_per_m2": 2.99, "contact_angle_degrees": 79, "metal_surface_energy_J_per_m2": 3.24, "ceramic_surface_energy_mean_of_both_faces_J_per_m2": 2.94, "first_layer_above_highest_ceramic_atom_angstrom": 1.73, "first_layer_to_nearest_ceramic_atom": {"Ru–N": {"least_angstrom": 1.99, "mean_angstrom": 2.7}, "Ru–Ta": {"least_angstrom": 2.51, "mean_angstrom": 2.79}}, "in_the_top_angstrom_of_a_cell_of_the_bare_face": "2 N and 2 Ta", "area_angstrom2": 83.3, "film_principal_strains": [0.0141, -0.0677], "angle_as_laid_between_film_shortest_in_plane_bond_and_face_shortest_repeat_degrees": 0.0, "k_mesh": [5, 2, 1], "crystals": ["TaN is indexed in P-62m, with a = 5.189 Å, c = 2.904 Å, as DFT relaxed it. It started from the Crystallography Open Database's entry 2106407, which PET-MAD relaxed first."], "structure_relaxed_by_PET_MAD": {"cell_angstrom": [[-2.264, 4.669, 0.0], [-15.575, -4.669, 0.0], [0.0, 0.0, 28.284]], "elements": ["N", "N", "N", "Ta", "Ta", "Ta", "Ta", "Ta", "Ta", "N", "N", "N", "Ta", "Ta", "Ta", "N", "N", "N", "N", "N", "N", "Ta", "Ta", "Ta", "Ta", "Ta", "Ta", "N", "N", "N", "Ta", "Ta", "Ta", "N", "N", "N", "N", "N", "N", "Ta", "Ta", "Ta", "Ta", "Ta", "Ta", "N", "N", "N", "Ta", "Ta", "Ta", "N", "N", "N", "N", "N", "N", "Ta", "Ta", "Ta", "Ta", "Ta", "Ta", "N", "N", "N", "Ta", "Ta", "Ta", "N", "N", "N", "Ru", "Ru", "Ru", "Ru", "Ru", "Ru", "Ru", "Ru", "Ru", "Ru", "Ru", "Ru", "Ru", "Ru", "Ru", "Ru", "Ru", "Ru", "Ru", "Ru", "Ru", "Ru", "Ru", "Ru", "Ru", "Ru", "Ru", "Ru", "Ru", "Ru", "Ru", "Ru", "Ru", "Ru", "Ru", "Ru", "Ru", "Ru", "Ru", "Ru", "Ru", "Ru", "Ru", "Ru", "Ru", "Ru", "Ru", "Ru", "Ru", "Ru", "Ru", "Ru", "Ru", "Ru", "Ru", "Ru"], "positions_angstrom": [[-6.091, 1.719, 5.5], [-12.038, 1.719, 5.5], [-15.72, -2.95, 5.5], [-2.03, 1.857, 6.058], [-7.976, 1.857, 6.058], [-11.659, -2.812, 6.058], [-5.187, 3.248, 6.386], [-8.869, -1.421, 6.386], [-14.816, -1.421, 6.386], [-3.667, 0.445, 6.328], [-9.614, 0.445, 6.328], [-15.56, 0.445, 6.328], [-5.731, 0.069, 6.712], [-11.678, 0.069, 6.712], [-15.36, -4.6, 6.712], [-3.363, 3.021, 7.314], [-7.045, -1.648, 7.314], [-12.992, -1.648, 7.314], [-1.449, 1.048, 7.854], [-7.396, 1.048, 7.854], [-13.342, 1.048, 7.854], [-3.547, 1.164, 8.384], [-9.494, 1.164, 8.384], [-13.176, -3.505, 8.384], [-6.516, 2.621, 8.793], [-10.199, -2.048, 8.793], [-16.145, -2.048, 8.793], [-5.149, -0.227, 8.791], [-11.096, -0.227, 8.791], [-17.042, -0.227, 8.791], [-3.542, 4.046, 9.193], [-7.224, -0.623, 9.193], [-13.171, -0.623, 9.193], [-4.741, 2.336, 9.752], [-8.424, -2.334, 9.752], [-14.37, -2.334, 9.752], [-2.864, 0.374, 10.303], [-8.814, 0.38, 10.283], [-14.762, 0.38, 10.295], [-4.955, 0.476, 10.855], [-10.908, 0.477, 10.846], [-14.59, -4.184, 10.861], [-1.987, 1.918, 11.28], [-7.922, 1.92, 11.235], [-11.611, -2.746, 11.254], [-2.863, 3.734, 11.267], [-6.542, -0.937, 11.236], [-12.494, -0.934, 11.248], [-4.962, 3.367, 11.666], [-8.656, -1.308, 11.611], [-14.597, -1.297, 11.646], [-6.161, 1.649, 12.19], [-12.104, 1.648, 12.172], [-15.795, -3.019, 12.208], [-4.281, -0.297, 12.79], [-10.227, -0.261, 12.779], [-16.15, -0.23, 12.807], [-2.702, 4.421, 13.334], [-6.413, -0.261, 13.29], [-12.354, -0.252, 13.303], [-3.374, 1.252, 13.818], [-9.396, 1.313, 13.819], [-12.978, -3.336, 13.812], [-4.305, 3.034, 13.674], [-7.988, -1.594, 13.55], [-13.941, -1.59, 13.65], [-6.466, 2.644, 14.099], [-10.045, -1.96, 14.09], [-15.994, -1.973, 14.078], [-1.502, 0.976, 14.651], [-7.545, 0.964, 14.43], [-13.379, 1.031, 14.468], [-7.473, 5.798, 16.249], [-6.296, 3.58, 16.463], [-7.773, 1.104, 16.394], [-8.839, 3.452, 16.248], [-10.386, 1.144, 16.272], [-11.416, 3.541, 16.401], [-12.923, 1.1, 16.403], [-14.328, -1.208, 16.298], [-14.013, 3.483, 16.256], [-15.478, 1.113, 16.421], [-16.981, -1.103, 16.361], [-17.988, 1.156, 16.269], [-19.454, -1.331, 15.685], [-20.532, 1.161, 16.439], [-5.07, 2.674, 18.468], [-6.224, 5.047, 18.537], [-7.644, 2.666, 18.467], [-8.768, 4.978, 18.442], [-10.179, 2.664, 18.458], [-9.073, 0.351, 18.498], [-12.738, 2.674, 18.454], [-14.175, 0.303, 18.484], [-11.614, 0.306, 18.473], [-15.287, 2.67, 18.466], [-16.728, 0.344, 18.514], [-17.847, 2.685, 18.404], [-19.249, 0.299, 18.51], [-18.136, -1.996, 18.508], [-7.486, 5.801, 20.656], [-6.354, 3.467, 20.656], [-7.77, 1.132, 20.656], [-8.902, 3.467, 20.656], [-10.319, 1.132, 20.656], [-11.451, 3.467, 20.656], [-12.868, 1.132, 20.656], [-14.284, -1.202, 20.656], [-14.0, 3.467, 20.656], [-15.416, 1.132, 20.656], [-16.832, -1.202, 20.656], [-17.964, 1.132, 20.656], [-19.381, -1.202, 20.656], [-20.513, 1.132, 20.656], [-5.127, 2.688, 22.784], [-6.259, 5.023, 22.784], [-7.676, 2.688, 22.784], [-8.808, 5.023, 22.784], [-10.224, 2.688, 22.784], [-9.092, 0.354, 22.784], [-12.773, 2.688, 22.784], [-14.189, 0.354, 22.784], [-11.641, 0.354, 22.784], [-15.321, 2.688, 22.784], [-16.738, 0.354, 22.784], [-17.87, 2.688, 22.784], [-19.286, 0.354, 22.784], [-18.154, -1.98, 22.784]]}, "structure_relaxed_by_DFT": {"cell_angstrom": [[-2.264, 4.669, 0.0], [-15.575, -4.669, 0.0], [0.0, 0.0, 28.284]], "elements": ["N", "N", "N", "Ta", "Ta", "Ta", "Ta", "Ta", "Ta", "N", "N", "N", "Ta", "Ta", "Ta", "N", "N", "N", "N", "N", "N", "Ta", "Ta", "Ta", "Ta", "Ta", "Ta", "N", "N", "N", "Ta", "Ta", "Ta", "N", "N", "N", "N", "N", "N", "Ta", "Ta", "Ta", "Ta", "Ta", "Ta", "N", "N", "N", "Ta", "Ta", "Ta", "N", "N", "N", "N", "N", "N", "Ta", "Ta", "Ta", "Ta", "Ta", "Ta", "N", "N", "N", "Ta", "Ta", "Ta", "N", "N", "N", "Ru", "Ru", "Ru", "Ru", "Ru", "Ru", "Ru", "Ru", "Ru", "Ru", "Ru", "Ru", "Ru", "Ru", "Ru", "Ru", "Ru", "Ru", "Ru", "Ru", "Ru", "Ru", "Ru", "Ru", "Ru", "Ru", "Ru", "Ru", "Ru", "Ru", "Ru", "Ru", "Ru", "Ru", "Ru", "Ru", "Ru", "Ru", "Ru", "Ru", "Ru", "Ru", "Ru", "Ru", "Ru", "Ru", "Ru", "Ru", "Ru", "Ru", "Ru", "Ru", "Ru", "Ru", "Ru", "Ru"], "positions_angstrom": [[-6.091, 1.719, 5.5], [-12.038, 1.719, 5.5], [-15.72, -2.95, 5.5], [-2.03, 1.857, 6.058], [-7.976, 1.857, 6.058], [-11.659, -2.812, 6.058], [-5.187, 3.248, 6.386], [-8.869, -1.421, 6.386], [-14.816, -1.421, 6.386], [-3.667, 0.445, 6.328], [-9.614, 0.445, 6.328], [-15.56, 0.445, 6.328], [-5.731, 0.069, 6.712], [-11.678, 0.069, 6.712], [-15.36, -4.6, 6.712], [-3.363, 3.021, 7.314], [-7.045, -1.648, 7.314], [-12.992, -1.648, 7.314], [-1.449, 1.048, 7.854], [-7.396, 1.048, 7.854], [-13.342, 1.048, 7.854], [-3.547, 1.164, 8.384], [-9.494, 1.164, 8.384], [-13.176, -3.505, 8.384], [-6.516, 2.621, 8.793], [-10.199, -2.048, 8.793], [-16.145, -2.048, 8.793], [-5.149, -0.227, 8.791], [-11.096, -0.227, 8.791], [-17.042, -0.227, 8.791], [-3.542, 4.046, 9.193], [-7.224, -0.623, 9.193], [-13.171, -0.623, 9.193], [-4.741, 2.336, 9.752], [-8.424, -2.334, 9.752], [-14.37, -2.334, 9.752], [-2.872, 0.361, 10.286], [-8.819, 0.372, 10.27], [-14.77, 0.378, 10.28], [-4.957, 0.473, 10.842], [-10.912, 0.476, 10.832], [-14.602, -4.18, 10.844], [-1.996, 1.919, 11.251], [-7.927, 1.922, 11.214], [-11.61, -2.742, 11.23], [-2.881, 3.75, 11.244], [-6.557, -0.926, 11.215], [-12.511, -0.92, 11.227], [-4.97, 3.365, 11.659], [-8.66, -1.307, 11.611], [-14.61, -1.283, 11.634], [-6.148, 1.635, 12.167], [-12.092, 1.643, 12.159], [-15.794, -3.014, 12.185], [-4.292, -0.311, 12.752], [-10.245, -0.289, 12.733], [-16.175, -0.235, 12.758], [-2.743, 4.43, 13.315], [-6.431, -0.265, 13.278], [-12.361, -0.242, 13.289], [-3.406, 1.27, 13.759], [-9.378, 1.302, 13.73], [-12.993, -3.327, 13.749], [-4.306, 3.07, 13.682], [-7.999, -1.589, 13.544], [-13.95, -1.565, 13.63], [-6.47, 2.644, 14.069], [-10.06, -1.962, 14.06], [-16.016, -1.942, 14.042], [-1.52, 1.034, 14.533], [-7.549, 0.982, 14.368], [-13.396, 1.036, 14.414], [-7.452, 5.655, 16.23], [-6.279, 3.435, 16.438], [-7.765, 0.994, 16.345], [-8.838, 3.347, 16.206], [-10.383, 1.042, 16.205], [-11.412, 3.42, 16.372], [-12.912, 1.015, 16.357], [-14.315, -1.306, 16.249], [-14.002, 3.399, 16.254], [-15.454, 0.992, 16.347], [-16.975, -1.2, 16.323], [-17.968, 1.074, 16.153], [-19.446, -1.508, 15.782], [-20.47, 0.993, 16.36], [-5.073, 2.55, 18.432], [-6.214, 4.926, 18.487], [-7.645, 2.563, 18.42], [-8.76, 4.875, 18.4], [-10.182, 2.558, 18.421], [-9.07, 0.238, 18.454], [-12.735, 2.586, 18.415], [-14.18, 0.208, 18.433], [-11.608, 0.221, 18.432], [-15.291, 2.558, 18.421], [-16.719, 0.26, 18.452], [-17.852, 2.577, 18.366], [-19.244, 0.212, 18.481], [-18.15, -2.105, 18.435], [-7.48, 5.698, 20.58], [-6.348, 3.364, 20.58], [-7.765, 1.029, 20.58], [-8.897, 3.364, 20.58], [-10.313, 1.029, 20.58], [-11.445, 3.364, 20.58], [-12.862, 1.029, 20.58], [-14.278, -1.305, 20.58], [-13.994, 3.364, 20.58], [-15.41, 1.029, 20.58], [-16.827, -1.305, 20.58], [-17.959, 1.029, 20.58], [-19.375, -1.305, 20.58], [-20.507, 1.029, 20.58], [-5.122, 2.585, 22.708], [-6.254, 4.92, 22.708], [-7.67, 2.585, 22.708], [-8.802, 4.92, 22.708], [-10.219, 2.585, 22.708], [-9.087, 0.251, 22.708], [-12.767, 2.585, 22.708], [-14.184, 0.251, 22.708], [-11.635, 0.251, 22.708], [-15.316, 2.585, 22.708], [-16.732, 0.251, 22.708], [-17.864, 2.585, 22.708], [-19.281, 0.251, 22.708], [-18.149, -2.084, 22.708]]}, "run_times": ["search of a film's placings with PET-MAD (128 atoms): 89 s on 16 vCPUs (Intel Xeon).", "r²SCAN+rVV10 relaxation of a slab, 5 runs (56 to 128 atoms): 63 to 562 s each on 16 vCPUs (AMD EPYC, Intel Xeon)."]}